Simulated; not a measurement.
{"formula": "SnGe7", "space_group": "P-43m", "property": "core-level binding energy in X-ray photoemission", "of": {"line": "Sn 3d5/2"}, "method": {"name": "HSE06 without the valence electrons' spin–orbit coupling, with a core electron taken out of one atom in a supercell of 32 atoms, and the valence electrons relaxed (ΔSCF)", "program": "The DFT code for the core holes in HSE06, with its own PAW data, and the DFT code for the rest", "known_error": "In our tests without moments, this calculation in HSE06 put 15 measured lines of elements past Ti too low by 0.4 to 2.8 eV, so only differences between one element's crystals should be set against measurements. None of those tests took the electron out of a crystal that is treated as having no gap, as is done here."}, "notes": ["The energies are the calculation's own, with no measured line to set their scale. In the supercell, the DFT code's search for a lower state of the electrons was off. Satellites, vibrations and surfaces are left out.", "The remaining notes are on the crystal's structure and ground state.", "r²SCAN puts grey tin, the reference for Sn, about 0.1 eV per atom too far below white tin, the metal (against the real difference in Mehl et al., arXiv:2010.07168). So a metal's formation energy can be about 0.1 eV too high for each Sn atom, as our fit to measured intermetallics also finds, with a wide scatter. That changes its energy above the hull only where elemental Sn is a competing phase."], "caution": "The crystal's structure or ground state is in some doubt; see the notes after the results.", "values": {"binding_energy_from_the_fermi_level_eV": 482.49, "counted_from": "the Fermi level"}, "structure": {"cell": {"a": 5.795}, "sites": [["Sn", "1a", 0, 0, 0], ["Ge", "3c", 0, 0.5, 0.5], ["Ge", "4e", 0.2584, 0.2584, 0.2584]], "relaxed_in": "r²SCAN", "starting_structure": "an ordered model of a disordered alloy, made by putting other elements into a structure from the Materials Project or the Crystallography Open Database and relaxing it with the learned potential PET-OMat"}, "ground_state": {"method": "r²SCAN", "program": "dft", "energy_above_hull_meV_per_atom": 35, "magnetic_order": "none"}, "notes_on_the_results": {"notes": ["The same calculation in plain r²SCAN gives 485.06 eV. Part of that difference is the core's own, and alike in all of the element's crystals.", "In rigid bands the hole's electron would lie 0.69 eV above the Fermi level on average, so it was taken out of the supercell. The charged supercell's potential is aligned by the far atoms, with no other correction for its images. The crystal may not screen that charge fully, which would leave the energy a little too low. We haven't tested the supercell's size in HSE06. In HSE06 its levels on this calculation's k-points leave a gap of 0.1 eV. The Fermi level's place within it is set by the smearing, so an energy that is counted from it is uncertain by up to that much.", "With the hole, the DFT code held the valence electrons' net moment at zero.", "The DFT code warns that the energy may depend on the supercell's size.", "The remaining notes are on the crystal's structure and ground state.", "The ground state's bands, in r²SCAN, touch or overlap only slightly, and that functional can close a real gap."]}, "run_times": {"this_property": ["HSE06 single point (8 atoms, 108 k-points): 15 s on 16 vCPUs (AMD EPYC).", "r²SCAN single point (8 atoms, 108 k-points): 7 s on 4 vCPUs (AMD EPYC).", "HSE06 ΔSCF core-level binding energy from a ground state and a spin-polarised core-hole run (32 atoms, 3×3×3 k-mesh): 3.2 min on 16 vCPUs (AMD EPYC).", "r²SCAN ΔSCF core-level binding energy from a ground state and a spin-polarised core-hole run (32 atoms, 3×3×3 k-mesh): 79 s on 16 vCPUs (Intel Xeon).", "Together these used 76 vCPU-minutes."]}}